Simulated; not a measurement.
{"molecule": "CoFCl", "what": "The cross section and rate for the ionisation of chlorofluorocobalt by electrons, with its polarisability, in the gas", "formula": "ClCoF", "about": "Each species is calculated as one molecule in vacuum, in its lowest form found. Molecules are chosen to fill series, and some have never been made.", "series": ["The ions of MFCl, in the gas", "The ions of CoClX, in the gas", "The ions of CoFX, in the gas", "The ions of CoFₙCl, in the gas", "The ions of CoF₂₋ₙClₙ, in the gas", "The ions of CoFClₙ, in the gas"], "method": {"structure": "The lowest form found of the neutral, a quartet, from starts that the learned potential OrbMol-v2 proposed. It was relaxed in ωB97X-D3(BJ), in PySCF.", "cross_section": "The binary-encounter-Bethe (BEB) model of Kim and Rudd (Phys. Rev. A 50, 3954), a formula with no fitted constant, on the binding and kinetic energies of Hartree–Fock orbitals from PySCF 2.15.1. Those are in def2-TZVP. The level with the largest share (39%) of the orbital that ωB97X-D3(BJ)'s ion lacks is moved to ωB97M-V's vertical ionisation energy, as is any that lies above that, and the others keep Hartree–Fock's energies, which are often too deep. The rates depend strongly on those levels, so they're rougher than the peak. It's the total over all the ions that a collision gives, but leaves out excitation followed by autoionisation. Orbitals of like energies are listed together. Atoms beyond Ne have that basis uncontracted, and SBKJC core potentials, after Huo and Kim (Chem. Phys. Lett. 319, 576). Ionisation from those cores is left out.", "on_G₀W₀'s_levels": "The same sum, on ωB97X-D3(BJ)'s orbitals in that basis, with their binding energies from PySCF's G₀W₀ (density-fitted, by analytic continuation), and with no level moved. Each estimates a band of the photoelectron spectrum, without spin–orbit coupling, though beyond about 20 eV a real band often breaks up into satellites. Levels that DFT puts deeper than 40 eV only keep DFT's energies, and are marked so. A level's make-up is Löwdin's, in the free atoms' orbitals. Each spin has levels of its own, which only roughly stand for the ion's multiplets.", "dipole_and_polarisability": "ωB97M-V without its VV10 term, in PySCF, with all electrons in x2c-TZVPPall and diffuse functions. The polarisability is the electronic part alone, from the dipole in small static fields."}, "checks_against_measurements": ["On 1 measured peak cross section of a transition metal's compound, BEB on Hartree–Fock's levels is off by 0.30 Å² (2.0%), but that is too few to judge. BEB on G₀W₀'s levels is off by 9.7%.", "The rates, and the cross sections away from the peak, aren't checked.", "On 23 measured first photoelectron bands of transition metals' compounds (mostly closed shells), G₀W₀ is off by a mean of 0.25 eV (2.6%) and at most 0.7 eV, which passes the limit of 5% that was set beforehand. Their deeper levels aren't checked.", "On 16 measured polarisabilities (of hydrides, halides, three metallocenes and OsO4), ωB97M-V is off by a mean of 0.31 Å³ (3.6%), which passes the limit of 6% that was set beforehand, as do its trends. It had no case like this one, so this counts as unchecked."], "vertical_ionisation_energy_eV": {"ωB97M-V": 11.09, "PBE0-D3(BJ)": 10.77, "r²SCAN-D4": 10.2, "B2GP-PLYP-D3(BJ)": 11.07, "CCSD(T)": 11.07}, "Hartree–Fock_orbitals_[binding_eV,kinetic_eV,electrons]": [[12.3, 30.5, 4, "moved to the ionisation energy"], [13.5, 29.8, 1], [13.9, 28.6, 1], [15.4, 117.9, 2], [15.8, 95.5, 3], [17.1, 80.5, 1], [17.5, 167.6, 2], [19.8, 215.6, 2], [21.4, 189.0, 1], [21.4, 215.2, 2], [29.0, 15.3, 1], [29.0, 18.4, 1], [40.7, 105.4, 2], [78.9, 113.8, 3], [88.8, 116.2, 3], [122.9, 60.1, 1], [131.2, 60.9, 1], [713.5, 1013.4, 2]], "BEB_cross_section_Å²": {"12 eV": 0.191, "15 eV": 0.92, "20 eV": 2.37, "30 eV": 4.51, "50 eV": 6.44, "70 eV": 7.02, "100 eV": 7.07, "200 eV": 6.08, "500 eV": 3.91, "1000 eV": 2.48}, "its_peak": {"eV": 86, "Å²": 7.11}, "BEB_rate_coefficient_for_Maxwellian_electrons_m³_per_s": {"kT = 2 eV": {"value": 1.3e-16, "with_the_methods'_highest_and_lowest_ionisation_energies": [1.3e-16, 2.2e-16]}, "kT = 3 eV": {"value": 1.2e-15, "with_the_methods'_highest_and_lowest_ionisation_energies": [1.2e-15, 1.7e-15]}, "kT = 5 eV": {"value": 8.4e-15, "with_the_methods'_highest_and_lowest_ionisation_energies": [8.4e-15, 1.1e-14]}, "kT = 10 eV": {"value": 4.6e-14, "with_the_methods'_highest_and_lowest_ionisation_energies": [4.6e-14, 5.2e-14]}}, "on_G₀W₀'s_levels": {"G₀W₀_levels_[binding_eV,kinetic_eV,electrons,make-up]": [[11.5, 80.4, 2, "70% Cl 3p, 28% Co 3d"], [11.8, 50.1, 2, "88% Cl 3p"], [12.6, 131.1, 2, "48% Co 3d, 28% F 2p"], [12.9, 56.5, 1, "67% Cl 3p"], [13.2, 37.3, 1, "77% Cl 3p"], [13.8, 106.9, 3, "69% F 2p"], [14.5, 110.1, 2, "66% F 2p, 31% Co 3d"], [14.6, 210.0, 2, "94% Co 3d"], [15.6, 82.6, 1, "72% F 2p"], [16.3, 185.6, 2, "82% Co 3d"], [17.0, 152.6, 1, "57% Co 3d, 31% F 2p"], [24.8, 16.4, 2, "93% Cl 3s"], [35.5, 107.0, 2, "94% F 2s"], [69.7, 113.7, 3, "100% Co 3p", "DFT's"], [73.9, 115.3, 3, "100% Co 3p", "DFT's"], [107.9, 59.9, 1, "100% Co 3s", "DFT's"], [111.8, 60.5, 1, "100% Co 3s", "DFT's"], [672.6, 1012.9, 2, "100% F 1s", "DFT's"]], "BEB_cross_section_Å²": {"12 eV": 0.0397, "15 eV": 0.651, "20 eV": 2.12, "30 eV": 4.3, "50 eV": 6.45, "70 eV": 7.22, "100 eV": 7.49, "200 eV": 6.69, "500 eV": 4.42, "1000 eV": 2.83}, "its_peak": {"eV": 100, "Å²": 7.49}, "BEB_rate_coefficient_for_Maxwellian_electrons_m³_per_s": {"kT = 2 eV": 8.6e-17, "kT = 3 eV": 9.2e-16, "kT = 5 eV": 7.2e-15, "kT = 10 eV": 4.3e-14}, "agreement": "Its first level, at 11.48 eV, is 4% above ωB97M-V's vertical ionisation energy without its spin–orbit shift. Its peak is 5% above that on Hartree–Fock's levels, and its rate at kT = 3 eV is 24% below theirs."}, "in_ωB97M-V": {"dipole_moment_D": 0.03, "mean_polarisability_Å³": 5.59}, "atoms_in_ωB97X-D3(BJ)_Å": "Co 0.000 0.000 0.000; F -0.806 0.981 1.199; Cl 0.977 -1.186 -1.452", "run_times": ["ωB97X-D3(BJ) relaxations of a neutral species, with its vibrations, and its single points in four functionals and with spin–orbit coupling, and its ions at that structure, its Hartree–Fock orbitals and its dipole in small fields, in PySCF (3 atoms): 623 s on 4 vCPUs (AMD EPYC).", "ωB97X-D3(BJ) single points of a neutral and its cation, with the neutral's Hartree–Fock orbitals and G0W0 levels, in PySCF (3 atoms): 64 s on 4 vCPUs (AMD EPYC)."]}